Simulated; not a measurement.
{"formula": "ScRu3Ga2", "space_group": "Cmmm", "property": "optical response and colour of a metal", "method": {"name": "r²SCAN", "program": "dft", "known_error": "In our tests on 21 metals, its reflectance near 633 nm missed the measured one by 4 percentage points in the median, but by 19 to 28 in copper, TiN and AuAl₂, and in an earlier test by 38 in VN."}, "notes": ["The spectrum is that of independent particles, without local fields or spin–orbit coupling. The free electrons' damping isn't calculated, but taken as 0.1 eV. The transitions between bands are smeared by 0.1 eV, and their lifetimes, which would smooth peaks and dips, are left out.", "A reflectance is a flat surface's at normal incidence, and the colour is that of its mirror reflection in daylight. They and ε are means over polarisations. The film is free-standing and has that mean ε, and the sunlight is AM1.5G. The sphere is far smaller than the wavelength, and a value for a range is a mean over photon energy. The dip is the lowest clear local minimum from 390 to 750 nm, and its place is only rough.", "These are the figures of the magnetic order that is given, and can change much with that order. The plasma energy and colour can be far off if the moments are false.", "The lowest plasmon is taken as the first energy at which ε₁ rises through zero with an ε₂ under 2, or under 5 if that zero is sharp. The strongest peak of energy loss can lie far higher. Over 8 eV ε₁ often grazes zero, so the plasmon can be many eV wide, and another zero could have counted. Its energy hasn't been tested against measurement."], "caution": "The crystal's structure or ground state is in some doubt; see the notes after the results.", "structure": {"cell": {"a": 4.29, "b": 12.914, "c": 3.126}, "sites": [["Sc", "2a", 0, 0, 0], ["Ru", "2c", 0.5, 0, 0.5], ["Ru", "4j", 0, 0.1814, 0.5], ["Ga", "4i", 0, 0.3418, 0]], "relaxed_in": "r²SCAN", "starting_structure": "a calculated one from the Alexandria database"}, "values": {"unscreened_plasma_energy_of_free_electrons_eV": 4.56, "least_unscreened_plasma_energy_over_polarisations_eV": 3.84, "polarisation_of_plasmon_and_onset": "along c", "lowest_plasmon_eV": 12.93, "interband_onset_eV": null, "reflectance_percent": {"450 nm": 46, "550 nm": 42, "633 nm": 42, "650 nm": 43}, "permittivity_at_633_nm": {"ε1": 4.0, "ε2": 13}, "dip_in_reflectance": {"wavelength_nm": 610, "reflectance_percent": 41}, "interband_ε2": {"0.5 eV": 54, "0.75 eV": 34, "1 eV": 28, "1.25 eV": 21, "1.5 eV": 17, "2 eV": 13, "3 eV": 16, "5 eV": 11}, "colour_CIELAB": {"L*": 71, "a*": 0, "b*": -4, "C*": 4}, "sunlight_absorbed_by_an_opaque_piece_percent": 46, "daylight_through_a_10_nm_film_percent": 31, "width_of_hyperbolic_range_eV": 0.0, "absorption_of_a_small_sphere_in_water_um2_per_um3": {"400 to 700 nm": 12, "700 to 1350 nm": 7.4}, "mean_interband_ε2_from_800_to_2500_nm": 28}, "ground_state": {"method": "r²SCAN", "program": "dft", "energy_above_hull_meV_per_atom": 7, "magnetic_order": "ferromagnetic", "kind_of_order_is_decided_in_this_method": false}, "notes_on_the_results": {"notes": ["The free electrons' plasma energy is 4.56 eV (4.2 along a, 3.8 along b and 5.5 along c). The plasmon is given for light polarised along c, where the crystal conducts best. That polarisation's ε₁ first rises through zero at 1.63 eV, but with an ε₂ of 9.8 that is too damped to count as a plasmon. The lowest zero that is sharp, or has little loss, is the plasmon at 12.93 eV.", "Up to 8 eV, the mean ε₂ of the transitions between bands has a local peak of 18 at 3.7 eV. For light polarised along c, the ε₂ of the transitions between bands is already over 1 at 0.3 eV, the lowest energy that is looked at, so no onset is given. A clear window, in which it stays under 1 just above the plasmon, is looked for only where the plasmon lies under 5 eV.", "At 633 nm, by axis, ε is 3.6 + 16i along a, 3.5 + 14i along b and 5.0 + 9.4i along c. Depending on the polarisation, it reflects 47% along a, 44% along b and 35% along c, a contrast of 11 points by the unrounded values.", "The absorption of a small sphere of it in water has no strong, clear peak between 0.5 and 5 eV, but rises to 49 μm² per μm³ by 5 eV. The sphere's plasmon needs ε₁ near −3.5 and a small ε₂.", "From 3.83 eV to 4.49 eV, ε₁ is negative for one polarisation and positive for another, and that is the widest of several such stretches. But to count as hyperbolic it has to be larger in size than ε₂ in both, and no such range is 0.05 eV wide. Within that stretch it comes nearest at 4.02 eV, where ε is 1.3 + 15i along a, −0.28 + 16i along b and −1.3 + 16i along c.", "The remaining notes are on the crystal's structure and ground state.", "The crystal lies 7 meV per atom above another structure of this formula, one built by analogy with a form of HfRu₃Ga₂, in space group P-3m1.", "The magnetic order is undecided, since the lowest states are too close to rank with confidence. DFT often gives a metal weak moments that the real one lacks, so this one's may not be real.", "The ground state leaves out spin–orbit coupling, which is strong on Ru, and can change or remove the moments, and with them the order and any gap."]}, "run_times": {"this_property": ["r²SCAN single point with independent-particle optics (6 atoms, 960 k-points, 480-point k-mesh for the optics, 92 bands, k·p interpolation between the k-points, spin-polarised): 1.9 min on 4 vCPUs (AMD EPYC)."]}}